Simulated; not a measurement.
{"formula": "BaV2P2", "space_group": "I4/mmm", "property": "magnetic moments under pressure", "method": {"name": "r²SCAN, from cells of slightly less and more volume with the shape and atoms relaxed, at 0 K", "program": "dft", "known_error": "In our tests of r²SCAN on three strongly magnetic metals, the net moment's fall with pressure was within 12% of the measured one in two of them, but three times too small in YFe₂, and in 29 crystals whose d ln m/d ln V was 1 or more, another meta-GGA found no magnetic order in half, and typically differed by a factor of two in the rest."}, "caution": "The crystal's structure or ground state is in some doubt; see the notes after the results.", "structure": {"cell": {"a": 3.85, "c": 13.638}, "sites": [["Ba", "2a", 0, 0, 0], ["V", "4d", 0, 0.5, 0.25], ["P", "4e", 0, 0, 0.3558]], "relaxed_in": "r²SCAN", "starting_structure": "a guess, made by putting other elements into another crystal's structure, and relaxing or resizing it with learned potentials"}, "values": {"log_moment_slope_with_log_volume": 2.89, "hydrostatic_bulk_modulus_GPa": 72.2}, "ground_state": {"method": "r²SCAN", "program": "dft", "energy_above_hull_meV_per_atom": 25, "magnetic_order": "antiferromagnetic"}, "notes_on_the_results": {"notes": ["With 2% less and more volume (steps of 0.02 in ln V), and the shape and atoms relaxed, in the same magnetic order, the pressure changes by +1.51 and −1.37 GPa, which is a bulk modulus of 72.2 GPa. Each 1% of volume changes a by 0.32% and c by 0.35%.", "The integral of the spin density's size, which is 0.51 μB per atom, changes by −5.79% when squeezed and by +5.79% when stretched, so d ln m/d ln V is 2.89.", "The remaining notes are on the crystal's structure and ground state.", "Only some starts reach its moments, and DFT often gives such a metal moments that the real one lacks, so this one's may not be real.", "In its magnetic order, a distortion strains the crystal by up to 0.3%, which is averaged out in the structure that is given."]}, "run_times": {"this_property": ["r²SCAN relaxation in a fixed cell, 6 runs (10 atoms, 480 k-points, spin-polarised): from 12 s (2 steps) to 28 s (3 steps) on 16 vCPUs (Intel Xeon), summing to 1.9 min."]}}